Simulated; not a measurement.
{"formula": "TlCu2O2(SeO4)2", "space_group": "C2/m", "property": "magnetic ground state among collinear orders", "method": {"name": "r²SCAN", "program": "dft", "known_error": "On oxides and halides that come out as metals without a U in our tests, it told rightly whether a magnet has a net moment or is an antiferromagnet in 25 of 44, and gave moments to 32 of 38 that have no magnetic order. Its competing phases and elements may have used one too. Put on one zero, their energies agreed within 0.13 meV per atom in nine of ten, but about one magnetic run in fifty ended in another state."}, "notes": ["The moments are spins alone, and a site's is that within a sphere whose radius is about 0.4 of its atom's shortest bond.", "A label such as O1 counts that element's sites, in the structure's order.", "The values with spin–orbit coupling rest on a further run, with no atom moved and the spins started along c. All the others leave it out.", "r²SCAN binds monovalent Cu in oxides too weakly against divalent Cu and the metal, by about 0.1 eV for each Cu atom in our test against measurement. So it makes Cu₂O unstable against CuO and Cu, though the real one is stable.", "Without a U, r²SCAN can turn an insulating oxide or halide with moments into a metal.", "r²SCAN can give a metal moments that are too large, or that the real one lacks, and can choose the wrong order."], "caution": "Some of these results are doubtful; see the notes after them.", "values": {"magnetic_order": "ferromagnetic", "kind_of_order_is_decided_in_this_method": false, "net_moment_μB_per_formula_unit": 1.0, "magnetisation_T": 0.052, "site_moments_μB": {"Cu": 0.05, "O1": 0.37}, "spin_polarisation_at_fermi_level_percent": -100, "whole_band_gap_of_the_insulating_spin_eV": 1.12, "with_spin_orbit": {"sizes_of_spin_moments_μB": {"O": {"from": 0.0, "to": 0.37}}, "net_spin_moment_μB_per_formula_unit": 1.0}, "without_it_on_the_same_k_points": {"sizes_of_spin_moments_μB": {"O": {"from": 0.0, "to": 0.37}}, "net_spin_moment_μB_per_formula_unit": 1.0}, "list_of_orders": [{"order": "spins opposed in none of the O1–O1 pairs at 3.13 Å, none at 3.56 Å and all at 7.44 Å", "energy_meV_per_magnetic_atom": 0.0}, {"order": "parallel spins", "energy_meV_per_magnetic_atom": 0}, {"order": "spins opposed in all of the O1–O1 pairs at 3.13 Å, none at 3.56 Å and none at 7.44 Å", "energy_meV_per_magnetic_atom": 4.6}, {"order": "spins opposed in all of the O1–O1 pairs at 3.13 Å, none at 3.56 Å and all at 7.44 Å", "energy_meV_per_magnetic_atom": 4.6}]}, "structure": {"cell": {"a": 9.492, "b": 6.047, "c": 8.81, "beta": 117.59}, "sites": [["Tl", "2a", 0, 0, 0], ["Cu", "4f", 0.25, 0.25, 0.5], ["Se", "4i", 0.4427, 0, 0.2431], ["O", "4i", 0.1808, 0, 0.5487], ["O", "4i", 0.3353, 0, 0.3437], ["O", "4i", 0.3386, 0, 0.0376], ["O", "8j", 0.0592, 0.2717, 0.2964]], "relaxed_in": "r²SCAN", "starting_structure": "a calculated one from the Materials Project"}, "ground_state": {"method": "r²SCAN", "program": "dft", "energy_above_hull_meV_per_atom": 143}, "notes_on_the_results": {"notes": ["By their coarse meshes of k-points, the list's energies can be several meV off.", "The polarisation is averaged over about 0.1 eV, and is negative since it favours the minority spin.", "The magnetic order is undecided, since the lowest states are too close to rank with confidence. One of them has opposed spins and no net moment, and the values are for another.", "This is the lowest state found from ten collinear starts. The list's distances and energies, per magnetic atom, are from rougher runs with fewer k-points, on the structure relaxed from parallel spins. With the two compared states relaxed and with the full k-points, the best other state lies within 0.1 meV per magnetic atom of it. The list leaves out further states, from +15.7 up. The atoms that count as magnetic here are 1/5 of the O.", "It is a half-metal, with its gap in the majority spin."]}}